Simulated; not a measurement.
{"material": "amorphous Ni₅₉Nb₂₈Si₁₃", "family": "amorphous metals", "design": {"base": "Ni", "second": "Si", "second_percent": 13, "third": "Nb", "third_percent": 28, "fourth": null, "fourth_percent": 0}, "nominal_atomic_percent": {"Nb": 28.0, "Ni": 59.0, "Si": 13.0}, "method": "The learned potential PET-MAD-S 1.6 cooled 6 melts of about 100 atoms (starting temperature 2000 to 2400 K) at 22 to 26 K/ps, with its pressure corrected to DFT's, to 45% of their starting temperature, and then to 300 K in a few ps. r²SCAN then relaxed each glass's atoms and volume at 0 K. So fast a quench leaves more disorder than a real glass has, and the composition may really crystallise or unmix. VASP then calculated the cells in r²SCAN at one k-point, without spin. A cell counts as relaxed if no force is over 0.15 eV/Å. For the moduli, our DFT code relaxed the atoms of each cell further, to a tolerance of 0.01 eV/Å, in r²SCAN at one k-point, at VASP's volume and with spin treated as in VASP. In the cells that gave moduli, atoms moved by up to 0.57 Å, so some of the moduli are of a slightly different structure from the other values'. Our DFT code then relaxed the atoms again under each of six strains, at ±1%. A cell gives no moduli if an atom then moves by over 0.15 Å. The cells that stay elastic may be stiffer than the others. A standard error from two or three cells can be far too small. One k-point is coarse for a metal, so a finer mesh could move the moduli either way. The moduli are Voigt's averages, an upper bound. Neighbours are counted within the mean of their solid-angle shells, and their means are over the atoms. The mean bond length averages each kind of bond's median. In the list of neighbours alone, the pairs of Nb with any metal are instead counted up to the first minimum in each pair's radial distribution function, pooled over our metallic glasses: 3.90 Å for Nb–Nb and 3.58 Å for Nb–Ni. Those minima are broad, and cutoffs that were 0.1 Å shorter would lower the count around Nb by 2%. The longest of those pairs needn't touch. The solid-angle shells leave out a large atom's furthest neighbours, so the mean coordination number is under this list's average of 12.9, and the mean bond length is shorter than it would be over this list's pairs. Counts up to those minima weren't in the check against measurements. The formation energy is from the elements' crystals and molecules, whose runs had their own cutoff and k-meshes, with no correction.", "check_against_measurements": {"summary": "Against measurements on amorphous metals, this method's mean error, and its root-mean-square error in a change, were: density 3% high and 9% (31 cases); Young's modulus 9% low and 17% (58 cases, and 2 with no value). Over amorphous materials of all sorts, they were 1% high and 2% for 50 bond lengths, and 1% high and 13% for 53 coordination numbers. No formation energy or thermal conductivity was compared. Magnetisations were compared almost only for alloys rich in Fe, Co and Ni. The spins start parallel, so a dilute alloy can keep a moment here and really be no ferromagnet, as Co₄₅Y₅₅ did, with 0.12 T. Moduli for which DFT relaxed the atoms under strain, as here, weren't compared with measurements. In those that were, a learned potential proposed how the atoms shift, which relaxes them less fully, and so gives stiffer values. So this record's method is probably further below measured moduli, on average, than that comparison shows.", "properties": {"density": {"bar": "missed, with an error in a change of 9%, against a bar of 5.5% and 80% for predicting no change", "least_change_taken_as_resolved": "10%"}, "Young's modulus": {"bar": "unchecked", "least_change_taken_as_resolved": "22%"}}}, "caution": "Some of these results are doubtful; see the notes after them.", "density_g_per_cm3": {"mean": 8.356, "standard_error": 0.003, "cells": 6}, "youngs_modulus_gpa": {"mean": 131.522, "standard_error": 1.922, "cells": 3}, "mean_coordination": {"mean": 12.167, "standard_error": 0.051, "cells": 6}, "mean_bond_length_angstrom": {"mean": 2.618, "standard_error": 0.003, "cells": 6}, "formation_energy_ev_per_atom": {"mean": -0.267, "standard_error": 0.003, "cells": 6}, "reuss_lower_bound_on_youngs_modulus_gpa": 122.48, "neighbours": {"Nb": {"Nb": {"number": 4.31, "median_distance_angstrom": 3.181}, "Ni": {"number": 9.542, "median_distance_angstrom": 2.685}, "Si": {"number": 1.935, "median_distance_angstrom": 2.773}}, "Ni": {"Nb": {"number": 4.528, "median_distance_angstrom": 2.685}, "Ni": {"number": 5.927, "median_distance_angstrom": 2.53}, "Si": {"number": 1.514, "median_distance_angstrom": 2.375}}, "Si": {"Nb": {"number": 4.167, "median_distance_angstrom": 2.773}, "Ni": {"number": 6.872, "median_distance_angstrom": 2.375}, "Si": {"number": 0.231, "median_distance_angstrom": 2.703}}}, "notes_on_the_results": {"remarks": ["Cell 1 gave no elastic constants. An atom moved by over 0.15 Å under a strain of 1%, which doesn't count as elastic.", "Cell 2 gave no elastic constants. An atom moved by over 0.15 Å under a strain of 1%, which doesn't count as elastic.", "Cell 4 gave no elastic constants. An atom moved by over 0.15 Å under a strain of 1%, which doesn't count as elastic.", "For Si–Si, over half of the pairs counted lie more than 0.4 Å beyond the sum of their covalent radii, so the figures may take in near contacts as well as bonds."]}, "run_times": ["tight r²SCAN relaxation in our DFT code, 6 runs (100 atoms): 32 to 68 s each on 16 vCPUs (AMD EPYC, Intel Xeon).", "r²SCAN relaxations in our DFT code at a strain of each sign, 21 runs (100 atoms): 54 to 178 s each on 16 vCPUs (AMD EPYC, Intel Xeon)."]}